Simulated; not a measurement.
{"formula": "BaHf(BO3)2", "space_group": "R-3c", "property": "spontaneous polarisation and its reversal", "method": {"name": "the symmetry of the structure as r²SCAN relaxed it, within 0.03 Å", "program": "dft", "known_error": "A shallow polar well can be lost in this method, as that of SbSI, a real ferroelectric, was in our tests."}, "notes": ["The values leave out spin–orbit coupling.", "The remaining notes are on the crystal's structure and ground state.", "The gap in r²SCAN is typically 20 to 30% too narrow, by our tests."], "values": {"spontaneous_polarisation_μC_per_cm2": 0}, "structure": {"cell": {"a": 5.155, "c": 33.951}, "sites": [["Ba", "6a", 0, 0, 0.25], ["Hf", "6b", 0, 0, 0], ["B", "12c", 0, 0, 0.1312], ["O", "36f", 0.0334, 0.4594, 0.2971]], "relaxed_in": "r²SCAN", "starting_structure": "a measured one from the Crystallography Open Database"}, "ground_state": {"method": "r²SCAN", "program": "dft", "energy_above_hull_meV_per_atom": 0, "magnetic_order": "none"}, "notes_on_the_results": {"notes": ["The polar starting structure relaxes into one that isn't polar, and so has nothing to reverse.", "The remaining notes are on the crystal's structure and ground state.", "The crystal's relaxation began in space group R3c with 20 atoms in the primitive cell, and ended within 0.03 Å of the higher symmetry of space group R-3c."]}}